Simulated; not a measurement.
{"film": "Rh", "face": "Rh(111)", "precursor": "Rh(CH2CHCH2)(CO)2", "co_reactants": ["CH3CH2OH"], "about": "A calculated cycle of thermal atomic layer deposition (ALD), in growth on one face of the film itself, so it says nothing of nucleation on another material. Its values are calculated, and use a measurement only where they say so. The precursor and the process may never have been tried, and volatility wasn't calculated. * marks an adsorbed species, (g) a gas and (s) a solid. Formulas show which atoms are joined, and no multiple bonds.", "caveat": "In rev-vdW-DF2's tests of this slab with Cl, CO and an adatom, a finer k-mesh than the energies' moved an energy of adsorption by up to 0.01 eV (0.6%), a wider cell (where the site was the same) by 0.04 eV (2.1%), and more held layers by 0.06 eV (3.0%), where the percentages are of those energies' mean size. The clean slab has no moment in rev-vdW-DF2, but r²SCAN+rVV10 has a magnetic state that is 3 meV an atom lower, which isn't used.", "series": ["Thermal ALD on Rh(111) with CH3CH2OH, in which the metal's precursor changes", "Thermal ALD on Rh(111) from Rh(CH2CHCH2)(CO)2, in which the co-reactant changes", "Thermal ALD from Rh(CH2CHCH2)(CO)2 and CH3CH2OH, in which the film or its face changes"], "conditions": "Rh(CH2CHCH2)(CO)2 at 10 Pa for 2 s, then CH3CH2OH at 100 Pa for 10 s, each followed by 5 s in vacuum.", "method": {"slab": "The slab was cut from the crystal at rev-vdW-DF2's lattice (a = 3.811 Å), and is 6.6 Å thick, with its lowest 50% of atoms held.", "dft": "Plane-wave PAW DFT in our DFT code. Each adsorbed fragment and each step was calculated alone on a slab about 11 to 14 Å wide. Learned potentials proposed poses and paths, and rev-vdW-DF2 gave the structures and the adsorbates' harmonic vibrations. r²SCAN+rVV10, optB88-vdW and RPBE are single points on those. optB88-vdW is close kin to rev-vdW-DF2, so their agreement shows little. RPBE has no dispersion, and can leave a molecule unbound on those structures, which acts as a false barrier to its landing, so its kinetics means little for bulky precursors.", "network": "The steps were listed by rule: the loss of each ligand, the scissions of small fragments, chosen transfers of H and of ligands, and the ways to volatile products. A step outside that list may be faster. A metal complex or silane that any of our cycles doses is taken only in the pose in which it lands, even where a step makes it on the face. Some have a form that is lower by 0.2 to about 2 eV, so such a step can be far too slow. A larger ligand breaks down only by the one or two routes that a rough search with the learned potential PET-MAD found easiest, and takes H in one order. That choice matters: for one Ru precursor, adding other cycles' carbon fragments cut the growth 7 to 600 times, and the precursor's own deposition thousands of times.", "rates": "Harmonic transition-state theory, on the adsorbates' own modes less a saddle's lowest, with those under 50 cm⁻¹ raised to that, and ideal gases with their full entropy. There's no tunnelling, and equivalent paths count once. Diffusion and a molecule's landing in its adsorbed state are assumed to have no barrier. An atom joins or leaves a solid, with no barrier, as a bare adatom. On a flat face a lone one usually lies well above the solid, so the last ligand may leave more easily at a real step or island. A metal atom can also do so with one of the face's O, as at a kink, and in a further run with one halogen. Either can give etching, which may or may not be real. Where DFT's layers of a compound film's own elements, or of Al or Zn, gather into islands, atoms also pass straight between those and the solids, which can speed etching as well as growth, though a step's values are a lone adatom's. Other atoms first have to leave theirs.", "simulation": "Our own mean-field rate equations, with 15 sites a nm² and nothing fitted to measurements, ran from the clean face for up to 100 cycles. Residues can go on building up for thousands, so even a growth that isn't marked as still changing may later fall, or stop. By-products never return, one with a metal, Si or B but no C or H leaves no faster than its vapour pressure in that functional allows (where it isn't also a reactant, and the calculated solids and 100 Pa of O2 can make it up; RPBE's is often many powers of ten above the others', and can give false etching), and the face keeps its structure. In a cycle, residues stay on top and block the face, and a solid that their chemical potentials favour is only noted. The precursor was also run by itself, on the steps that all its cycles on this face share, and once more with its metal's carbides, nitrides, oxides and phosphides free to grow and one atomic layer of the film within reach. Any carbon of its own can also become graphite, with no barrier, in a third such run, and in no other. In those three its own O, and its N except on a nitride, are crowded as its other fragments are. No other solid has a surface of its own, so the model can miss the growth of an oxide that ends a real window. The cycles ended sooner only where they repeated exactly, or were very slow to integrate. Any others are marked as still changing if their deposit varied by over 5% plus 0.005 atoms a nm² in the last 30, unless they swing. A swing's mean can depend on the time steps. Bare foreign adatoms that are under 1e-20 a site name no solid, unless the face also holds islands of them, or bare carbon chains.", "crowding": "A fragment's binding weakens as in DFT's layers of it, or of one with the same two or more atoms other than H, and steeply beyond the densest, which a small cell can make too sharp for a large ligand. Any other, and NH3, is raised by the layer's spreading pressure times its van der Waals footprint, and if it's volatile by at most its binding. Any attraction in DFT's layers is left out, unless single atoms gather into islands. A gas with a calculated vapour pressure counts as volatile above 1e-4 Pa, a sharp switch that can itself start or stop the growth. Only this cycle's own layers lend their curves, so another cycle on this face may crowd the same fragment differently. A molecule that may lie on top of the layer takes almost no room, so one that evaporates slowly can pile up past a layer. A metal complex's saddle is raised as its reactants are, and any other by the mean of its two sides. There are no hydrogen bonds between unlike species, so NH3 and H2O are hindered too much. In 5678 of our rev-vdW-DF2 calculations of a fragment or a saddle in a layer of another, made after this rule was chosen, the mean rise was 0.52 eV, and 0.80 eV by this rule, whose mean error was 0.50 eV (77% of the rises' mean size). 40% of those layers were of O, CO, Cl or F, and 75% on pure metals. A full layer can jam, since a step's products need their whole size in it, which can give a false lack of growth. Growth can be very sensitive to those sizes: making one residue 7% smaller cut one cycle's a hundredfold, and giving fragments that differ only in H their own sizes, in place of one, moved some onsets by over 200 K, in several functionals alike. The model also assumes that H crowds only H, that bare metal atoms crowd only each other, that a co-reactant's own O, N, halogen, Si, B, Al or Zn species crowd only each other (but for O beside a halide or oxide precursor), and that all the rest crowd each other. In DFT's layers those groups do crowd each other. The assumption stands in for a real layer's defects and for reactions on top of it, so the groups' amounts can add up to more than a real face holds. One further run has a single group. Where a layer was calculated in two cells, and its lone fragment binds more strongly in the wider one than in the narrower, that gain is left out, as is any smaller repulsion."}, "checks_against_measurements": ["This model missed our pass mark against published processes (70% of each outcome right, and temperatures within 50 K, better than guessing their median and 75% in order). So did an earlier version, whose cases guided its changes. It ran at its own doses, on flat faces, and is fitted to no case, but wasn't built blind to any. Growth counted, self-limited or not, at any temperature that the paper tried, unless one foreign solid stayed favoured. The figures are rev-vdW-DF2's. Its new cases are too few for a pass. Of 6 processes that grew the metal, it grew it in 3, but all of those are just old cases with one more dose. In 6 that grew an oxide or a nitride, it grew no metal, but nothing else either. For 7 precursors, its temperatures of decomposition were a mean 219 K from the published ones (42% of the absolute temperature; +162 K with its sign), or 120 K (23%; +40 K) if their carbon can become graphite, against 85 K for guessing their median. Many of the published ones are only upper bounds, and one is disputed. On the old cases, which are no test of the changes, it grew the metal in 19 of the 24 that did (RPBE in 4, and rev-vdW-DF2 in 2 if every adsorbate crowds every other), and wrongly in 3 of the 11 that didn't. It was off by 78 K (16%; +58 K) in 18 lowest reported temperatures of growth, against 47 K for guessing, and by 267 K (50%; +255 K) in 8 of decomposition, or 126 K (24%; +37 K) with graphite, against 86 K. Temperatures outside 50 to 650 °C count as those ends, and without graphite 9 of the 15 precursors didn't decompose below 650 °C. Most of the processes that grew the metal burn the ligands of Ru, Rh or Ir, and none confirms the model's growth from a chloride, or of a silicide or an aluminide.", "Against the tabulated enthalpies of 26 whole reactions of 12 precursors (halides, carbonyls and RuO₄), for each molecule of precursor, the mean absolute error was 1.57 eV (47% of the mean size) in rev-vdW-DF2, 1.59 (47%) in r²SCAN+rVV10, 1.94 (57%) in optB88-vdW and 1.76 (52%) in RPBE. Every one was too far uphill in every method, so the methods' spread doesn't show this error. VASP repeated three of them in all but RPBE, and was a further 0.05 to 0.36 eV uphill (2% to 13% of the error). In rev-vdW-DF2, 93 differences between them of over 0.3 eV (5.1 on average) were 15% off, and 95% had the right sign. So rev-vdW-DF2 missed our pass mark (0.5 eV and 15%). For 3 that burn two precursors' ligands, the mean absolute error was 5.53 eV (8.9% of the mean size) in rev-vdW-DF2, 4.46 (7.1%) in r²SCAN+rVV10, 5.67 (9.1%) in optB88-vdW and 4.88 (7.8%) in RPBE. So rev-vdW-DF2 missed our pass mark (the same).", "Against 15 barriers of small molecules on Ru, Rh, Ir and NiAl, derived from measurements (three are those of functionals that match molecular beams, one of them RPBE), the mean absolute error was 0.41 eV (46% of the mean size) in rev-vdW-DF2, 0.50 (55%) in r²SCAN+rVV10, 0.35 (39%) in optB88-vdW and 0.16 (18%) in RPBE. On average rev-vdW-DF2 put the 7 from the gas 0.56 eV (77%) too low, the 5 splittings on the surface 0.29 eV (31%) too low and the 3 recombinations 0.28 eV (22%) too high. In rev-vdW-DF2, 29 differences between them of over 0.2 eV (0.87 on average) were 58% off, and 86% had the right sign. So rev-vdW-DF2 missed our pass mark (0.2 eV and 25%, with differences under 50% off and 85% right in sign). RPBE met it. Trends between faces are barely tested. No measured case had a halogen, a precursor or a large ligand, or was on Mo or a silicide.", "Against 9 binding energies of H, O and small molecules on Ru, Rh and Ir, derived from measurements, the mean absolute error was 0.33 eV (29% of the mean size) in rev-vdW-DF2, 0.49 (43%) in r²SCAN+rVV10, 0.33 (29%) in optB88-vdW and 0.29 (25%) in RPBE. In rev-vdW-DF2, all of them were too strong. RPBE's error is mostly that of NH₃ and two alkanes, which it binds too weakly or not at all. In rev-vdW-DF2, 7 differences between them of over 0.2 eV (0.61 on average) were 25% off, and 100% had the right sign. So rev-vdW-DF2 missed our pass mark (0.2 eV and 25%, with differences under 50% off and 85% right in sign). Trends between faces are barely tested. No measured case had a halogen, a precursor or a large ligand, or was on Mo or a compound."], "this_network": {"fragments": 59, "steps": {"with a saddle": 90, "with no saddle on their lowest proposed path": 1}, "layers": 11}, "how_steps_are_given": "Each functional's list is the reaction energy and the barrier (electronic, in eV), and log10 of the rate constant per second at 200, 300 and 400 °C. All are for the bare face, and count from reactants that lie apart, so crowding changes them. A rate is the constant times each reactant's coverage, and a landing's is for one site at its dose's pressure. The bonds and the prefactor are rev-vdW-DF2's, and the prefactor goes with the electronic barrier at 300 °C. The lists of fastest steps rank only scissions, chosen transfers and desorption, and not additions or most other reverse steps, which may be faster.", "cycle": {"simulation": "rev-vdW-DF2's at 225 °C", "outcome": "unlimited growth, with solid C favoured", "its last cycle's balance for each Rh atom, to two figures, without traces but with side reactions, which an endless supply of gas can make huge": "Rh(CH2CHCH2)(CO)2(g) → Rh(s) + 1.5 C2H2(g) + 2 CO(g) + 0.99 H2(g)", "doubt": "For its gases to leave at 225 °C, the model's crowding has to weaken their binding: C2H2's by at least 1.0 eV. On a real face they may stay, or react in another way.", "route": "One closed route along that cycle's net flows, for one unit of Rh. Others run beside it, so its net reaction needn't be the balance. On balance this route takes up no CH3CH2OH.", "net": {"reaction": "Rh(CH2CHCH2)(CO)2(g) → Rh(s) + 3/2 C2H2(g) + 2 CO(g) + H2(g)", "electronic energy, and free energy at 200, 300 and 400 °C with each gas at 1 bar, in eV": {"rev-vdW-DF2": [4.58, 1.88, 1.4, 0.92], "r²SCAN+rVV10": [4.89, 2.19, 1.71, 1.23], "optB88-vdW": [4.47, 1.76, 1.28, 0.8], "RPBE": [4.52, 1.82, 1.34, 0.86]}, "agreement": "The functionals agree on the sign at 300 °C, where they differ by up to 0.43 eV, or 30% of its mean size.", "by_other_methods": {"about": "Enthalpy at 298 K, partly from measurement. The gases and the solid's free atoms are in each method, in Gaussians, with rev-vdW-DF2's vibrations. The atoms condense by their elements' measured enthalpies of sublimation (CRC Handbook, 2000), and a compound forms from its elements in rev-vdW-DF2. It has no spin–orbit coupling, whose lowering of a heavy atom would put deposition further downhill. No rate or simulation uses it. Against the tabulated enthalpies of 12 reductions of gaseous halides and oxides by H₂, the mean absolute error was 0.46 eV (20% of the mean size) in ωB97M-V, 0.55 (23%) in ωB97M(2) and 0.35 (15%) in CCSD(T). So ωB97M-V missed our pass mark (0.5 eV and 15%). On the 26 reactions by which the slabs' methods were checked, the mean absolute error was 0.72 eV (21% of the mean size) in ωB97M-V, 0.85 (25%) in ωB97M(2) and 0.32 (9.4%) in CCSD(T). On the 3 that burn ligands, the mean absolute error was 1.68 eV (2.7% of the mean size) in ωB97M-V, 1.68 (2.7%) in ωB97M(2) and 0.32 (2.1%) in CCSD(T) (on the 1 that gave a value). No scored case had Rh or Ir.", "enthalpy_at_25_°C_eV": {"CCSD(T)": 3.33, "ωB97M-V": 3.06, "ωB97M(2)": 3.64}}}, "doses": [{"dose": "Rh(CH2CHCH2)(CO)2", "sum": "Rh(CH2CHCH2)(CO)2(g) → Rh(s) + 3/2 C2H2(g) + 2 CO(g) + H2(g)", "steps": [{"step": "Rh(CH2CHCH2)(CO)2(g) → Rh(CH2CHCH2)(CO)2*", "rev-vdW-DF2": [-3.27, 0.0, 3.8, 3.7, 3.7], "r²SCAN+rVV10": [-3.78, 0.0, 3.8, 3.7, 3.7], "optB88-vdW": [-3.25, 0.0, 3.8, 3.7, 3.7], "RPBE": [-1.63, 0.0, 3.8, 3.7, 3.7]}, {"step": "Rh(CH2CHCH2)(CO)2* → Rh(CH2CHCH2)(CO)* + CO*", "rev-vdW-DF2": [-0.11, 0.25, 10.7, 11.1, 11.5], "r²SCAN+rVV10": [-0.1, 0.24, 10.8, 11.3, 11.6], "optB88-vdW": [-0.07, 0.26, 10.6, 11.1, 11.4], "RPBE": [-0.14, 0.22, 11.1, 11.5, 11.7], "bonds_at_the_saddle": "Rh–C 2.76 Å", "log10_prefactor": 13.4}, {"step": "Rh(CH2CHCH2)(CO)* → Rh(CH2CHCH2)* + CO*", "rev-vdW-DF2": [0.08, 0.19, 10.6, 11.0, 11.2], "r²SCAN+rVV10": [0.12, 0.2, 10.5, 10.9, 11.1], "optB88-vdW": [0.13, 0.2, 10.5, 10.9, 11.1], "RPBE": [0.06, 0.21, 10.4, 10.8, 11.1], "bonds_at_the_saddle": "Rh–O 3.15 Å", "log10_prefactor": 12.6}, {"step": "Rh(CH2CHCH2)* → Rh* + CH2CHCH2*", "rev-vdW-DF2": [0.16, 0.38, 8.5, 9.1, 9.5], "r²SCAN+rVV10": [0.1, 0.34, 9.0, 9.5, 9.8], "optB88-vdW": [0.17, 0.41, 8.1, 8.8, 9.2], "RPBE": [0.56, 0.82, 3.8, 5.2, 6.2], "bonds_at_the_saddle": "Rh–C 2.18 Å", "log10_prefactor": 12.4}, {"step": "CH2CHCH2* → CH2CHCH* + H*", "rev-vdW-DF2": [0.06, 0.53, 8.2, 9.0, 9.5], "r²SCAN+rVV10": [0.0, 0.5, 8.6, 9.3, 9.8], "optB88-vdW": [0.17, 0.66, 6.9, 7.9, 8.6], "RPBE": [0.19, 0.68, 6.7, 7.7, 8.4], "bonds_at_the_saddle": "C–H 1.60 Å", "log10_prefactor": 13.7}, {"step": "CH2CHCH* → CH2CHC* + H*", "rev-vdW-DF2": [-0.22, 0.32, 10.7, 11.1, 11.4], "r²SCAN+rVV10": [-0.28, 0.3, 10.9, 11.3, 11.5], "optB88-vdW": [-0.15, 0.4, 9.9, 10.4, 10.8], "RPBE": [-0.17, 0.38, 10.1, 10.6, 11.0], "bonds_at_the_saddle": "C–H 1.57 Å", "log10_prefactor": 13.9}, {"step": "CH2CHC* → CHCHC* + H*", "rev-vdW-DF2": [0.02, 0.55, 8.4, 9.2, 9.8], "r²SCAN+rVV10": [-0.09, 0.49, 9.1, 9.8, 10.3], "optB88-vdW": [0.13, 0.66, 7.2, 8.2, 9.0], "RPBE": [0.15, 0.68, 7.0, 8.1, 8.9], "bonds_at_the_saddle": "C–H 1.58 Å", "log10_prefactor": 14.1}, {"step": "CHCHC* → CHC* + CH*", "rev-vdW-DF2": [-0.07, 1.14, 2.0, 4.1, 5.5], "r²SCAN+rVV10": [-0.16, 1.19, 1.5, 3.6, 5.1], "optB88-vdW": [0.0, 1.17, 1.7, 3.8, 5.2], "RPBE": [-0.01, 1.18, 1.6, 3.7, 5.2], "bonds_at_the_saddle": "C–C 2.00 Å", "log10_prefactor": 14.1}, {"step": "CHC* + H* → C2H2*", "rev-vdW-DF2": [-0.27, 0.7, 6.0, 7.3, 8.3], "r²SCAN+rVV10": [-0.17, 0.75, 5.4, 6.8, 7.8], "optB88-vdW": [-0.4, 0.7, 6.0, 7.3, 8.3], "RPBE": [-0.39, 0.7, 6.0, 7.3, 8.2], "bonds_at_the_saddle": "C–H 1.61 Å", "log10_prefactor": 13.5}, {"step": "CO* → CO(g)", "times": "2", "rev-vdW-DF2": [2.1, 2.1, -5.7, -1.9, 0.7], "r²SCAN+rVV10": [2.3, 2.3, -7.8, -3.7, -0.8], "optB88-vdW": [2.0, 2.0, -4.6, -1.0, 1.5], "RPBE": [1.58, 1.58, -0.2, 2.7, 4.6], "log10_prefactor": 16.6}, {"step": "2 CH* → C2H2*", "times": "1/2", "rev-vdW-DF2": [0.46, 1.14, 0.6, 2.8, 4.3], "r²SCAN+rVV10": [0.57, 1.21, -0.1, 2.1, 3.7], "optB88-vdW": [0.4, 1.13, 0.7, 2.9, 4.4], "RPBE": [0.4, 1.13, 0.8, 2.9, 4.4], "bonds_at_the_saddle": "C–C 2.31 Å", "log10_prefactor": 12.8}, {"step": "C2H2* → C2H2(g)", "times": "3/2", "rev-vdW-DF2": [2.86, 2.86, -13.0, -7.8, -4.2], "r²SCAN+rVV10": [3.15, 3.15, -16.1, -10.4, -6.4], "optB88-vdW": [2.71, 2.71, -11.5, -6.6, -3.1], "RPBE": [2.1, 2.1, -5.0, -1.2, 1.5], "log10_prefactor": 17.3}, {"step": "2 H* → H2*, with no saddle by assumption", "note": "Many starts of H2* fell apart as they relaxed on the learned potential PET-MAD, so the simulation lets it split and rejoin with no saddle, beside any path that has one. DFT didn't test that.", "reaction_energy_eV": {"rev-vdW-DF2": 0.57, "r²SCAN+rVV10": 0.62, "optB88-vdW": 0.53, "RPBE": 0.53}}, {"step": "H2* → H2(g)", "rev-vdW-DF2": [0.47, 0.47, 9.4, 10.2, 10.7], "r²SCAN+rVV10": [0.65, 0.65, 7.4, 8.6, 9.3], "optB88-vdW": [0.39, 0.39, 10.3, 10.9, 11.3], "RPBE": [0.22, 0.22, 12.0, 12.3, 12.6], "log10_prefactor": 14.3}, {"step": "Rh* → Rh(s)", "reaction_energy_eV": {"rev-vdW-DF2": -1.55, "r²SCAN+rVV10": -1.62, "optB88-vdW": -1.47, "RPBE": -1.36}}]}]}, "competing_reactions": {"fastest_steps_of_each_reactant_and_ligand": {"Rh(CH2CHCH2)(CO)2*": [{"step": "Rh(CH2CHCH2)(CO)2* → Rh(CH2CHCH2)(CO)* + CO*", "values": "as above"}, {"step": "Rh(CH2CHCH2)(CO)2* → Rh(CO)2* + CH2CHCH2*", "note": "Its top is the highest of several saddles.", "rev-vdW-DF2": [-0.18, 0.53, 7.6, 8.4, 9.0], "r²SCAN+rVV10": [-0.3, 0.5, 7.9, 8.7, 9.2], "optB88-vdW": [-0.08, 0.61, 6.8, 7.8, 8.4], "RPBE": [0.23, 0.93, 3.4, 4.9, 6.0], "bonds_at_the_saddle": "Rh–C 2.20 Å", "log10_prefactor": 13.1}, {"step": "Rh(CH2CHCH2)(CO)2* → Rh(CH2CHCH)(CO)2* + H*", "rev-vdW-DF2": [-0.18, 0.69, 6.8, 7.7, 8.4], "r²SCAN+rVV10": [-0.32, 0.57, 8.0, 8.7, 9.3], "optB88-vdW": [-0.02, 0.89, 4.6, 5.9, 6.8], "RPBE": [0.27, 1.21, 1.2, 3.1, 4.5], "bonds_at_the_saddle": "C–H 1.56 Å", "log10_prefactor": 13.8}, {"step": "Rh(CH2CHCH2)(CO)2* → Rh(CH2CHCH2)(CO)2(g)", "rev-vdW-DF2": [3.27, 3.27, -15.7, -9.8, -5.7], "r²SCAN+rVV10": [3.78, 3.78, -21.2, -14.3, -9.5], "optB88-vdW": [3.25, 3.25, -15.5, -9.7, -5.5], "RPBE": [1.63, 1.63, 1.7, 4.6, 6.6], "log10_prefactor": 18.9}], "CH3CH2OH*": [{"step": "CH3CH2OH* → CH3CH2OH(g)", "rev-vdW-DF2": [0.75, 0.75, 8.9, 10.1, 11.0], "r²SCAN+rVV10": [0.95, 0.95, 6.8, 8.4, 9.5], "optB88-vdW": [0.81, 0.81, 8.3, 9.6, 10.5], "RPBE": [-0.05, 0.0, 13.0, 13.1, 13.1], "log10_prefactor": 16.8}, {"step": "CH3CH2OH* → CH3CHOH* + H*", "rev-vdW-DF2": [-0.14, 0.68, 7.4, 8.4, 9.1], "r²SCAN+rVV10": [-0.23, 0.71, 7.0, 8.1, 8.8], "optB88-vdW": [-0.05, 0.77, 6.4, 7.6, 8.4], "RPBE": [0.11, 0.73, 6.8, 7.9, 8.7], "bonds_at_the_saddle": "C–H 1.54 Å", "log10_prefactor": 14.3}, {"step": "CH3CH2OH* → CH3CH2O* + H*", "rev-vdW-DF2": [-0.24, 0.8, 6.5, 7.6, 8.4], "r²SCAN+rVV10": [-0.34, 0.84, 6.0, 7.2, 8.0], "optB88-vdW": [-0.19, 0.85, 6.0, 7.2, 8.0], "RPBE": [-0.02, 0.95, 4.9, 6.2, 7.2], "bonds_at_the_saddle": "O–H 1.54 Å", "log10_prefactor": 14.6}], "CH2CHCH2*": [{"step": "CH2CHCH2* → CH2CHCH* + H*", "values": "as above"}], "CO*": [{"step": "CO* → CO(g)", "values": "as above"}, {"step": "CO* → C* + O*", "rev-vdW-DF2": [0.96, 2.8, -16.9, -11.8, -8.2], "r²SCAN+rVV10": [0.79, 2.83, -17.2, -12.1, -8.4], "optB88-vdW": [1.0, 2.84, -17.4, -12.2, -8.5], "RPBE": [1.24, 3.04, -19.5, -13.9, -10.0], "bonds_at_the_saddle": "C–O 1.86 Å", "log10_prefactor": 12.8}]}, "the_precursor_alone": {"about": "One dose and purge of the precursor on the clean face at 400 °C, in rev-vdW-DF2's simulation.", "gases_given_off_less_taken_up_per_nm2": {"CO(g)": 610, "C2H2(g)": 450, "H2(g)": 310, "Rh(CH2CHCH2)(CO)2(g)": -300, "CH3CHCH2(g)": 0.23}, "left_on_each_nm2": {"CCHC*": 3.6, "C2*": 0.52, "C*": 0.12}, "one_of_its_routes": "Rh(CH2CHCH2)(CO)2(g) → Rh(s) + 3/2 C2H2(g) + 2 CO(g) + H2(g)", "steps": [{"step": "Rh(CH2CHCH2)(CO)2(g) → Rh(CH2CHCH2)(CO)2*", "values": "as above"}, {"step": "Rh(CH2CHCH2)(CO)2* → Rh(CH2CHCH2)(CO)* + CO*", "values": "as above"}, {"step": "Rh(CH2CHCH2)(CO)* → Rh(CH2CHCH2)* + CO*", "values": "as above"}, {"step": "Rh(CH2CHCH2)* → Rh* + CH2CHCH2*", "values": "as above"}, {"step": "CH2CHCH2* → CH2CHCH* + H*", "values": "as above"}, {"step": "CH2CHCH* → CH2CHC* + H*", "values": "as above"}, {"step": "CH2CHC* → CHCHC* + H*", "values": "as above"}, {"step": "CHCHC* → CCHC* + H*", "rev-vdW-DF2": [0.23, 0.75, 6.4, 7.6, 8.4], "r²SCAN+rVV10": [0.19, 0.75, 6.4, 7.6, 8.4], "optB88-vdW": [0.32, 0.84, 5.5, 6.8, 7.8], "RPBE": [0.29, 0.81, 5.8, 7.1, 8.0], "bonds_at_the_saddle": "C–H 1.63 Å", "log10_prefactor": 14.2}, {"step": "CCHC* → CHC* + C*", "rev-vdW-DF2": [-0.02, 1.13, 2.1, 4.2, 5.6], "r²SCAN+rVV10": [-0.18, 1.13, 2.2, 4.2, 5.6], "optB88-vdW": [0.04, 1.13, 2.2, 4.2, 5.6], "RPBE": [0.07, 1.18, 1.6, 3.7, 5.2], "bonds_at_the_saddle": "C–C 2.15 Å", "log10_prefactor": 14.1}, {"step": "CHC* + H* → C2H2*", "values": "as above"}, {"step": "CO* → CO(g)", "times": "2", "values": "as above"}, {"step": "C* + H* → CH*", "rev-vdW-DF2": [-0.28, 0.74, 5.5, 6.9, 7.8], "r²SCAN+rVV10": [-0.17, 0.82, 4.7, 6.2, 7.3], "optB88-vdW": [-0.35, 0.74, 5.5, 6.9, 7.9], "RPBE": [-0.37, 0.73, 5.6, 7.0, 8.0], "bonds_at_the_saddle": "C–H 1.61 Å", "log10_prefactor": 13.4}, {"step": "2 CH* → C2H2*", "times": "1/2", "values": "as above"}, {"step": "C2H2* → C2H2(g)", "times": "3/2", "values": "as above"}, {"step": "2 H* → H2*, with no saddle by assumption", "values": "as above"}, {"step": "H2* → H2(g)", "values": "as above"}, {"step": "Rh* → Rh(s)", "values": "as above"}]}, "by_thermodynamics": {"about": "Each reactant's most favourable overall reaction by itself or with the film, whatever its rate, among the calculated solids and this network's gases, by rev-vdW-DF2's free energy at 300 °C.", "Rh(CH2CHCH2)(CO)2": {"reaction": "Rh(CH2CHCH2)(CO)2(g) → Rh(s) + 11/4 C(s) + CO2(g) + 5/4 CH4(g)", "electronic energy, and free energy at 200, 300 and 400 °C with each gas at 1 bar, in eV": {"rev-vdW-DF2": [-2.98, -3.39, -3.47, -3.55], "r²SCAN+rVV10": [-3.1, -3.51, -3.59, -3.67], "optB88-vdW": [-2.92, -3.33, -3.41, -3.49], "RPBE": [-2.18, -2.58, -2.67, -2.74]}, "agreement": "The functionals agree on the sign at 300 °C, where they differ by up to 0.92 eV, or 28% of its mean size."}, "CH3CH2OH": {"reaction": "CH3CH2OH(g) → 1/2 CO2(g) + 3/2 CH4(g)", "electronic energy, and free energy at 200, 300 and 400 °C with each gas at 1 bar, in eV": {"rev-vdW-DF2": [-0.68, -1.36, -1.48, -1.6], "r²SCAN+rVV10": [-0.68, -1.36, -1.48, -1.6], "optB88-vdW": [-0.71, -1.4, -1.52, -1.63], "RPBE": [-0.92, -1.61, -1.72, -1.84]}, "agreement": "The functionals agree on the sign at 300 °C, where they differ by up to 0.24 eV, or 15% of its mean size."}}, "decomposition_in_the_gas": {"method": "Single points in Gaussian bases in our DFT code, on PBE0-D3(BJ) structures, for the single steps that a search with the learned potential OrbMol-v2 found likeliest. Saddles have transition-state theory's rates, and bonds that break without one a ceiling, from rejoining at every collision. The rates are for 10 Pa of the vapour in 100 Pa of N2, and are forward ones alone, so less is lost where the products rejoin. Surfaces, chains and routes of several steps aren't counted, and can be far faster. Against 5 measured rates of silanes' and aluminium alkyls' eliminations at high pressure, the rates were off by a mean factor of 18.1 in ωB97M-V, 19.8 in PBE0-D3(BJ) and 86.0 in r²SCAN-D4. As free-energy barriers, in ωB97M-V, 8 differences between them of over 0.2 eV (0.68 on average) were 29% off, and 100% had the right sign. So ωB97M-V missed our pass mark (tenfold, with differences under 50% off and 85% right in sign). No transition metal's rate was checked, nor the slowing at low pressure. These rates aren't in the simulation.", "Rh(CH2CHCH2)(CO)2": {"fastest_at_400_°C": "Rh(CH2CHCH2)(CO)2 → Rh(CH2CHCH2)(CO) + CO", "log10 of a ceiling on the calculated channels' forward rate per second at 200, 300 and 400 °C": {"ωB97M-V": [-1.3, 1.8, 3.7], "PBE0-D3(BJ)": [-3.8, 0.0, 2.5], "r²SCAN-D4": [-5.3, -1.3, 1.5], "ωB97M(2)": [-3.3, 0.4, 2.8], "CCSD(T)": [-2.2, 1.2, 3.3]}}, "CH3CH2OH": {"fastest_at_400_°C": "CH3CH2OH → C2H4 + H2O", "log10 of the calculated channels' forward rate per second at 200, 300 and 400 °C": {"ωB97M-V": [-16.4, -11.2, -7.5], "PBE0-D3(BJ)": [-16.1, -10.9, -7.2], "r²SCAN-D4": [-14.7, -9.7, -6.2], "ωB97M(2)": [-16.9, -11.6, -7.8], "CCSD(T)": [-17.1, -11.8, -7.9]}}}}, "simulated_growth": {"about": "Simulated every 25 °C. Growth is the metal's atoms a nm² in the last cycle, and counts from 0.15. It's unlimited, as in chemical vapour deposition, if it's over 30 or if a dose of the precursor by itself still deposits over a quarter as much after 200 to 1,900 s of it, on the shared steps, which lack any traps or routes that this cycle's add. That deposit may then still be changing, by tenfold or more. What one reactant deposits otherwise is named at about that share, and etching is a net loss of the metal. Such rates assume an endless supply of gas. Self-limited growth needn't be saturated, since the cycle may clear the residues that stop a reactant by itself. A window is where growth is self-limited, the metal's share of the deposit is within 9 at.% of the film's, the precursor doesn't go on depositing with its residues, and no foreign solid is named. One is named only if it's favoured at the end of every dose (in unlimited growth, of the precursor's), among the elements and the incomplete set of compounds, nearly all binary, that were calculated. The face also has to hold over one atom a nm² of each of its foreign elements, even if only in whole ligands, so a solid may be favoured within a window too. Of several, the one that gains most for each of its atoms is named, though another may be more stable. All four functionals put every checked deposition from a halide, a carbonyl or RuO4 too far uphill, by about half of its enthalpy's mean size, so a lack of growth, or etching, may be false even where they agree.", "doubt": "The precursor's carbon has no sink in the model's main runs, so any that stays shuts the face, and limits the growth by assumption. A lack of deposition by the precursor alone, or a window's upper end, is therefore no sign that it's stable. In the other limit, if its carbon can also become graphite with no barrier, which may be too easy, the precursor alone first goes on depositing at 200 °C in rev-vdW-DF2. Only bare C atoms and chains become graphite, so any other fragments can jam the face, and delay that by over 100 K.", "rev-vdW-DF2": {"outcomes": {"50 to 200 °C": "no growth of Rh, with solid C favoured", "225 to 650 °C": "unlimited growth, with solid C favoured"}, "°C": [100, 150, 200, 250, 300, 350, 400], "Rh in a cycle": [0, 0.0071, 0.051, 1.2, 13, 77, 300], "Rh from the precursor alone, with no sink for its carbon": [0, 0, 0.053, 1.2, 13, 77, 300], "Rh from the precursor alone, if its residues can form solids, and its carbon graphite, with no barrier": [0, 0, 4.1, 6.1, 40, 430, 3400], "C left in broken ligands by its first dose": [7.2, 12, 12, 12, 12, 12, 12], "at_200_°C_where_the_cycles_give_no_growth": {"left_on_each_nm2": {"CCHC*": 4.0}, "most_limiting_step": "CCHC* → CHC* + C*, in the dose and purge of Rh(CH2CHCH2)(CO)2. Its barrier on the bare face is 1.13 eV. Made ten times faster both ways, it raises the growth a few cycles later from 0.051 to 0.12, the most of 13 tried that pile up no residue. Over the last 20 of 200 more cycles the mean growth is 0.12 with that haste, and 0.051 without."}}, "r²SCAN+rVV10": {"outcomes": {"50 to 200 °C": "no growth of Rh, with solid C favoured", "225 to 650 °C": "unlimited growth, with solid C favoured"}, "°C": [100, 150, 200, 250, 300, 350, 400], "Rh in a cycle": [0.0061, 0, 0.073, 0.54, 6.2, 46, 220], "Rh from the precursor alone, with no sink for its carbon": [0.009, 0, 0.043, 0.53, 6.2, 46, 220], "Rh from the precursor alone, if its residues can form solids, and its carbon graphite, with no barrier": [0.009, 0, 0.085, 5.0, 18, 170, 1400], "C left in broken ligands by its first dose": [7.1, 7.9, 12, 12, 12, 12, 12], "at_200_°C_where_the_cycles_give_no_growth": {"left_on_each_nm2": {"CCHC*": 4.1, "CH3C*": 0.083}, "most_limiting_step": "C2H2* → C2H2(g), in the dose and purge of CH3CH2OH. Its barrier on the bare face is 3.15 eV. Made ten times faster both ways, it raises the growth a few cycles later from 0.073 to 0.12, the most of 11 tried that pile up no residue. Over the last 20 of 200 more cycles the mean growth is 0.12 with that haste, and 0.073 without."}}, "optB88-vdW": {"outcomes": {"50 to 175 °C": "no growth of Rh, with solid C favoured", "200 to 650 °C": "unlimited growth, with solid C favoured"}, "°C": [100, 150, 200, 250, 300, 350, 400], "Rh in a cycle": [0, 0.024, 0.18, 4.6, 69, 610, 3100], "Rh from the precursor alone, with no sink for its carbon": [0, 0.0088, 0.18, 4.6, 69, 610, 3100], "Rh from the precursor alone, if its residues can form solids, and its carbon graphite, with no barrier": [0, 0.0099, 4.2, 9.3, 90, 940, 6900], "C left in broken ligands by its first dose": [7.5, 12, 12, 12, 12, 12, 12], "at_175_°C_where_the_cycles_give_no_growth": {"left_on_each_nm2": {"CCHC*": 4.0}, "most_limiting_step": "CHCHC* → CHC* + CH*, in the dose and purge of Rh(CH2CHCH2)(CO)2. Its barrier on the bare face is 1.17 eV. Made ten times faster both ways, it raises the growth a few cycles later from 0.049 to 0.2, the most of 12 tried that pile up no residue. Over the last 20 of 200 more cycles the mean growth is 0.2 with that haste, and 0.049 without."}}, "RPBE": {"outcomes": {"50 to 175 °C": "no growth of Rh, with solid C favoured", "200 to 650 °C": "unlimited growth, with solid C favoured"}, "°C": [100, 150, 200, 250, 300, 350, 400], "Rh in a cycle": [0, 0.024, 0.59, 9.3, 64, 180, 360], "Rh from the precursor alone, with no sink for its carbon": [0, 0.015, 0.54, 9.2, 64, 180, 360], "Rh from the precursor alone, if its residues can form solids, and its carbon graphite, with no barrier": [0, 0.043, 4.3, 22, 390, 9000, 140000], "C left in broken ligands by its first dose": [8.1, 10, 10, 9.8, 8.8, 7.5, 6.5], "at_175_°C_where_the_cycles_give_no_growth": {"left_on_each_nm2": {"CCHC*": 3.6}, "most_limiting_step": "CCHC* → CHC* + C*, in the dose and purge of Rh(CH2CHCH2)(CO)2. Its barrier on the bare face is 1.18 eV. Made ten times faster both ways, it raises the growth a few cycles later from 0.12 to 0.41, the most of 16 tried that pile up no residue. Over the last 20 of 200 more cycles the mean growth is 0.41 with that haste, and 0.12 without."}}, "rev-vdW-DF2, if every adsorbate crowds every other": {"50 to 175 °C": "no growth of Rh, with solid C favoured", "200 to 650 °C": "unlimited growth, with solid C favoured"}}, "one_simulated_cycle": {"about": "Cycle 4 of rev-vdW-DF2's simulation at 225 °C, on each nm². Only the largest amounts are given.", "doses": [{"dose": "Rh(CH2CHCH2)(CO)2", "gases_given_off_less_taken_up": {"CO(g)": 0.5, "C2H2(g)": 0.37, "Rh(CH2CHCH2)(CO)2(g)": -0.25, "H2(g)": 0.24}, "left_after_its_purge": {"CCHC*": 4.0}}, {"dose": "CH3CH2OH", "gases_given_off_less_taken_up": {}, "left_after_its_purge": {"CCHC*": 4.0}}]}, "simulated_window_up_to_400_°C": {"rev-vdW-DF2": "none", "r²SCAN+rVV10": "none", "optB88-vdW": "none", "RPBE": "none", "agreement": "No functional has one.", "rev-vdW-DF2, if every adsorbate crowds every other": "none"}}